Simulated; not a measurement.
{"formula": "TiNi6Zn", "space_group": "P4/mmm", "property": "magnetic moments under pressure", "method": {"name": "r²SCAN, from cells of slightly less and more volume with the shape and atoms relaxed, at 0 K", "program": "dft", "known_error": "In our tests of r²SCAN on three strongly magnetic metals, the net moment's fall with pressure was within 12% of the measured one in two of them, but three times too small in YFe₂, and in 29 crystals whose d ln m/d ln V was 1 or more, another meta-GGA found no magnetic order in half, and typically differed by a factor of two in the rest."}, "caution": "The crystal's structure or ground state is in some doubt; see the notes after the results.", "structure": {"cell": {"a": 5.038, "c": 3.528}, "sites": [["Ti", "1a", 0, 0, 0], ["Ni", "2f", 0, 0.5, 0], ["Ni", "4k", 0.2502, 0.2502, 0.5], ["Zn", "1c", 0.5, 0.5, 0]], "relaxed_in": "r²SCAN", "starting_structure": "a calculated one from the Alexandria database"}, "values": {"log_moment_slope_with_log_volume": 1.52, "hydrostatic_bulk_modulus_GPa": 202}, "ground_state": {"method": "r²SCAN", "program": "dft", "energy_above_hull_meV_per_atom": 5, "magnetic_order": "ferrimagnetic"}, "notes_on_the_results": {"notes": ["With 2% less and more volume (steps of 0.02 in ln V), and the shape and atoms relaxed, in the same magnetic order, the pressure changes by +4.24 and −3.86 GPa, which is a bulk modulus of 202 GPa. Each 1% of volume changes a by 0.34% and c by 0.32%.", "The integral of the spin density's size, which is 0.30 μB per atom, changes by −2.97% when squeezed and by +3.09% when stretched, so d ln m/d ln V is 1.52. The net moment changes by −0.019 and +0.019 μB per formula unit.", "The remaining notes are on the crystal's structure and ground state.", "DFT often gives a metal weak moments that the real one lacks, so this one's may not be real."]}, "run_times": {"this_property": ["r²SCAN relaxation in a fixed cell, 7 runs (8 atoms, 980 k-points, spin-polarised): from 7 s (1 step) to 16 s (2 steps) on 16 vCPUs (AMD EPYC), summing to 86 s."]}}